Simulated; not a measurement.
{"title": "The residual resistivity of Al3Zr (L12) with a long-range order of 0.00", "composition, at.%": {"Zr": 25.0, "Al": 75.0}, "the perfect crystal": "Al3Zr (L12), Pm-3m (221)", "series": ["The residual resistivity of Al3Zr (L12) as it loses its order", "The residual resistivity of aluminides with a long-range order of about 0"], "method": "The Kubo–Greenwood formula, summed by our own script on the levels and velocities of plane-wave PAW DFT in VASP 6.6.1, in r²SCAN, PBEsol and LDA, all on structures that PBEsol relaxed at 400 eV on 2×2×2 k-points. Each method has one self-consistent run on each cell, on 8 other inequivalent k-points, at 400 eV, with a Gaussian smearing of 0.1 eV and the PBE PAW datasets Al and Zr_sv. The runs have no spin, and no moments were tried. A periodic cell conducts perfectly by itself, so each one's conductivity, as a mean over directions, was summed with an added scattering rate η of 0.1 to 0.5 eV (a Lorentzian's half width), and fitted to 1/(ρ + aη) + cη. The result is the cells' mean ρ, and the extrapolation is our own. The atoms are at rest, so it leaves out phonons, as well as grain boundaries, surfaces, spin–orbit coupling and localisation beyond the cell.", "structures found by": "Three supercells of different shapes each had 52 Zr and 156 Al sites. In each, 39 random atoms of each element swapped places. The long-range order is 1 less the shares of each element's sites that hold the other, so that 0 is random. Each cell was shaken and relaxed on the learned potential PET-MAD, and PBEsol then relaxed its atoms and its cell. The disorder is frozen in, and wasn't annealed. We didn't calculate whether the crystal would hold so much, or would hold it in this form, so a real film may instead have other defects, clusters or a second phase.", "our tests": "We compared about 680 of our results with about 3 defects for each 100 sites, in PBEsol, with the dilute limit by another method and program, which they needn't match exactly. In hosts with ample carriers, about 530 defects with no spin gave a median of 0.99 times that limit, with four fifths between 0.78 and 1.22 times, and all between 0.3 and 2.5. Another 70 weak scatterers, whose limit is under 5 µΩ·cm, gave 0.8 to 2.3 times, and 34 that were run with spin 0.2 to 1.9. In semimetals and other hosts with few carriers, 46 gave 0.1 to 3.3 times. That leaves out the cases that we call unresolved and ten whose guests lay in another place, and no larger amount was compared. The functionals share these errors, so their spread is no bound on them.", "lab check": "This method narrowly passed its lab check on crystals. r²SCAN (or PBEsol, for three with moments) was off by a factor of 1.32 on average, where our limit for passing is 1.35, against the measured residual resistivities of 21 crystals with 2 to 26% of vacancies or solutes. It gave 0.6 to 1.3 times the measured value, but 3.5 times for one nitride whose perfect crystal is unstable. It put in the right order all ten pairs that differ only in amount, and whose measured values differ by over 20%. None had interstitials or exchanged atoms, and none was of NiAl, TiN, Ru, Mo, Rh or Ir.", "doubts": ["Some of these results are doubtful; see the notes after them."], "results": {"r²SCAN": {"the residual resistivity, in µΩ·cm": 152, "the same from each cell alone, µΩ·cm": [149, 157, 150], "the same from η of 0.2 to 0.6 eV, µΩ·cm": 151, "states at the Fermi level, per eV and atom": 0.44, "the perfect crystal's states there": 0.39, "energy over the perfect crystal, eV per atom": 0.261}, "PBEsol": {"the residual resistivity, in µΩ·cm": 148, "the same from each cell alone, µΩ·cm": [145, 153, 145], "the same from η of 0.2 to 0.6 eV, µΩ·cm": 146, "states at the Fermi level, per eV and atom": 0.49, "the perfect crystal's states there": 0.42, "energy over the perfect crystal, eV per atom": 0.244}, "LDA": {"the residual resistivity, in µΩ·cm": 147, "the same from each cell alone, µΩ·cm": [145, 152, 144], "the same from η of 0.2 to 0.6 eV, µΩ·cm": 146, "states at the Fermi level, per eV and atom": 0.49, "the perfect crystal's states there": 0.42, "energy over the perfect crystal, eV per atom": 0.25}}, "the methods' range, as % of their mean": 3, "each element's rough share of the states at the Fermi level within the atoms' spheres, in r²SCAN, %": {"Zr": 73, "Al": 27}, "the relaxed cells, in PBEsol": {"density, g/cm³": 4.01, "the perfect crystal's density, g/cm³": 4.23, "swelling over the perfect crystal with as many sites, % by volume (unsure by 0.5 points or more)": 5.4, "the largest principal strain of any cell against the perfect crystal, at equal volumes, % (unsure by up to 2 points)": 26.0, "rms move of the atoms from their sites, Å": 0.59, "shortest and typical distance from an atom of the first element to the nearest of the second, Å": {"Zr–Zr": [2.88, 3.07], "Zr–Al": [2.68, 2.8], "Al–Al": [2.53, 2.69]}}, "the first cell": {"vectors, Å": [[0.382, -14.603, -6.149], [0.233, -9.694, 9.171], [-18.997, 0.505, 0.023]], "atoms, Å": [["Al", -13.78, -19.02, 0.22], ["Al", -13.66, -16.34, 1.41], ["Al", -13.93, -18.75, 3.04], ["Al", -13.6, -16.39, 4.2], ["Al", -11.28, -19.18, 4.63], ["Al", -11.31, -17.0, 2.94], ["Al", -14.25, -14.49, -2.8], ["Al", -11.46, -12.19, -3.13], ["Al", -13.9, -14.01, 0.05], ["Al", -13.91, -11.67, 1.52], ["Al", -11.4, -14.56, 1.39], ["Al", -13.82, -13.94, 3.01], ["Al", -13.84, -12.05, 7.71], ["Al", -11.45, -12.09, 5.89], ["Al", -14.16, -9.13, -3.17], ["Al", -14.53, -6.93, -1.32], ["Al", -11.72, -9.62, -1.85], ["Al", -12.04, -7.02, -2.9], ["Al", -14.39, -6.86, 1.57], ["Al", -11.35, -9.48, 1.57], ["Al", -14.16, -6.63, 4.47], ["Al", -11.56, -9.72, 4.6], ["Al", -11.83, -7.18, 3.1], ["Al", -13.82, -8.95, 5.78], ["Al", -13.48, -21.82, 1.66], ["Al", -11.59, -7.46, 6.23], ["Al", -14.31, -4.59, 0.05], ["Al", -11.8, -4.75, 1.54], ["Al", -11.29, -2.31, 0.34], ["Al", -14.19, -4.35, 2.99], ["Al", -13.78, -16.81, -1.43], ["Al", -11.89, -5.06, 4.83], ["Al", -11.42, -17.3, -2.85], ["Al", -13.65, -13.83, -5.47], ["Al", -13.64, -11.29, -4.73], ["Al", -11.3, -14.71, -4.51], ["Al", -11.05, -22.07, 3.23], ["Al", -9.12, -19.02, 0.0], ["Al", -9.07, -16.19, 1.7], ["Al", -6.69, -19.66, 1.43], ["Al", -6.74, -16.98, 3.03], ["Al", -9.14, -14.02, -3.1], ["Al", -9.12, -11.5, -1.69], ["Al", -6.76, -14.92, -1.82], ["Al", -9.08, -11.3, 1.14], ["Al", -6.75, -14.59, 1.54], ["Al", -6.69, -11.95, -0.08], ["Al", -9.08, -13.84, 2.93], ["Al", -9.1, -11.7, 4.67], ["Al", -6.88, -14.46, 4.53], ["Al", -9.07, -13.98, 6.28], ["Al", -9.29, -11.63, 7.52], ["Al", -6.85, -4.65, -1.59], ["Al", -6.76, -12.1, 5.92], ["Al", -9.26, -9.03, -3.04], ["Al", -9.65, -6.65, -1.56], ["Al", -6.87, -9.66, -1.59], ["Al", -6.92, -7.2, -2.94], ["Al", -9.38, -9.02, -0.26], ["Al", -7.16, -6.97, -0.22], ["Al", -9.05, -9.41, 3.23], ["Al", -9.48, -6.87, 4.62], ["Al", -6.6, -9.72, 4.63], ["Al", -6.87, -7.38, 3.24], ["Al", -9.36, -9.21, 6.26], ["Al", -8.95, -21.38, 1.62], ["Al", -6.67, -9.78, 7.63], ["Al", -6.95, -7.52, 6.19], ["Al", -9.17, -1.87, 1.8], ["Al", -7.05, -5.01, 1.72], ["Al", -7.1, -2.4, 0.07], ["Al", -9.52, -4.31, 3.08], ["Al", -9.11, -16.46, -1.63], ["Al", -6.68, -17.29, -2.99], ["Al", -9.11, -11.57, -4.58], ["Al", -6.56, -14.78, -4.6], ["Al", -6.57, -21.88, 3.13], ["Al", -4.4, -18.74, -0.02], ["Al", -2.09, -16.58, 0.01], ["Al", -4.44, -16.27, 4.53], ["Al", -1.92, -19.24, 4.54], ["Al", -2.03, -16.8, 3.19], ["Al", -4.28, -14.08, -3.22], ["Al", -4.43, -11.35, -1.59], ["Al", -1.91, -14.59, -1.78], ["Al", -2.37, -14.13, 1.62], ["Al", -2.02, -12.2, -0.29], ["Al", -4.65, -13.83, 3.06], ["Al", -4.35, -11.39, 4.34], ["Al", -2.26, -14.42, 4.47], ["Al", -1.82, -11.9, 3.08], ["Al", -4.45, -13.83, 6.02], ["Al", -4.63, -11.59, 7.65], ["Al", -2.43, -4.76, -1.44], ["Al", -4.47, -8.98, -3.11], ["Al", -4.58, -6.51, -1.53], ["Al", -2.06, -16.78, 6.05], ["Al", -4.41, -8.98, -0.1], ["Al", -4.74, -6.73, 1.44], ["Al", -2.03, -9.57, 1.54], ["Al", -2.22, -7.2, 0.09], ["Al", -4.42, -9.01, 2.88], ["Al", -4.62, -6.65, 4.74], ["Al", -2.04, -9.48, 4.58], ["Al", -4.28, -9.1, 6.17], ["Al", -4.25, -21.24, 1.41], ["Al", -1.81, -9.6, 7.66], ["Al", -2.08, -7.03, 6.11], ["Al", -4.81, -4.24, 0.16], ["Al", -4.68, -1.84, 1.51], ["Al", -2.47, -4.71, 1.54], ["Al", -2.57, -2.44, -0.15], ["Al", -4.46, -16.44, -1.53], ["Al", -1.98, -19.22, -1.45], ["Al", -2.19, -17.04, -2.99], ["Al", -3.89, -23.72, 2.99], ["Al", -4.55, -11.49, -4.65], ["Al", 0.46, -19.45, -0.1], ["Al", 0.38, -17.16, 1.57], ["Al", -16.18, -19.35, 1.53], ["Al", -16.22, -16.79, 0.07], ["Al", 0.37, -19.7, 3.02], ["Al", -16.31, -19.08, 4.44], ["Al", -16.11, -16.73, 2.84], ["Al", -17.98, -14.3, -3.44], ["Al", -16.43, -14.16, -1.22], ["Al", -16.35, -11.73, -3.36], ["Al", 0.05, -14.72, 0.31], ["Al", -18.55, -11.84, 1.45], ["Al", -16.19, -14.2, 1.57], ["Al", -16.21, -11.61, -0.11], ["Al", 0.03, -14.79, 3.0], ["Al", -18.51, -11.98, 4.72], ["Al", -16.27, -11.73, 2.97], ["Al", -0.02, -14.79, 6.18], ["Al", -16.27, -12.15, 6.36], ["Al", 0.1, -10.31, -3.33], ["Al", 0.04, -7.6, -1.5], ["Al", -15.79, -16.7, 5.6], ["Al", 0.23, -10.05, 0.12], ["Al", 0.06, -7.55, 1.85], ["Al", -16.34, -9.42, 1.41], ["Al", -16.86, -7.09, 0.28], ["Al", -18.75, -6.91, 4.68], ["Al", -16.13, -9.8, 4.77], ["Al", -16.47, -7.41, 3.28], ["Al", -16.21, -7.31, 6.19], ["Al", -0.19, -2.66, 1.61], ["Al", -16.61, -4.91, 1.82], ["Al", -16.55, -2.73, 0.05], ["Al", -0.04, -4.97, 3.2], ["Al", -16.16, -16.82, -2.93], ["Al", -18.26, -9.33, 9.08], ["Al", 0.28, -12.54, -4.78], ["Al", -15.94, -14.94, -4.84], ["Al", -15.87, -21.81, 3.14], ["Zr", -11.54, -19.73, 1.76], ["Zr", -11.3, -17.22, 0.08], ["Zr", -13.99, -11.85, -1.86], ["Zr", -11.66, -14.7, -1.63], ["Zr", -11.54, -11.94, -0.17], ["Zr", -13.94, -11.63, 4.78], ["Zr", -11.39, -14.51, 4.45], ["Zr", -11.36, -12.0, 2.85], ["Zr", -14.01, -14.4, 6.08], ["Zr", -11.78, -4.43, -1.4], ["Zr", -14.0, -9.4, -0.15], ["Zr", -11.96, -7.17, 0.11], ["Zr", -13.91, -9.19, 2.98], ["Zr", -11.98, -9.91, 7.8], ["Zr", -13.94, -1.96, 1.43], ["Zr", -6.85, -17.07, 0.09], ["Zr", -9.01, -18.75, 2.89], ["Zr", -9.05, -16.33, 4.71], ["Zr", -6.66, -19.33, 4.7], ["Zr", -6.78, -12.44, -3.04], ["Zr", -8.94, -13.96, -0.15], ["Zr", -6.86, -11.98, 2.87], ["Zr", -9.29, -6.91, 1.72], ["Zr", -6.86, -9.31, 1.3], ["Zr", -9.19, -4.31, 0.07], ["Zr", -7.23, -5.14, 4.65], ["Zr", -8.65, -23.9, 3.06], ["Zr", -4.33, -16.26, 1.6], ["Zr", -1.88, -19.04, 1.44], ["Zr", -4.39, -18.79, 2.98], ["Zr", -2.17, -12.15, -3.2], ["Zr", -4.55, -13.94, -0.33], ["Zr", -4.17, -11.49, 1.39], ["Zr", -2.18, -12.02, 6.03], ["Zr", -2.06, -9.58, -1.59], ["Zr", -2.31, -7.05, 3.12], ["Zr", -4.73, -4.34, 3.11], ["Zr", -1.63, -14.79, -4.67], ["Zr", -1.92, -21.69, 2.95], ["Zr", -18.5, -16.81, 4.7], ["Zr", -18.6, -12.15, -1.64], ["Zr", -16.52, -14.24, 4.4], ["Zr", 0.23, -12.38, 7.81], ["Zr", -16.84, -5.16, -1.65], ["Zr", -16.65, -9.11, -1.74], ["Zr", -18.61, -9.52, 3.16], ["Zr", -18.45, -9.43, 6.16], ["Zr", -18.18, -21.38, 1.45], ["Zr", -15.64, -9.71, 7.74], ["Zr", -0.05, -5.24, 0.28], ["Zr", 0.31, -16.85, -1.51], ["Zr", -16.46, -4.74, 4.75]]}, "notes_on_the_results": {"doubts": ["In the relaxation up to 64% of a cell's atoms on sites moved by over 0.6 Å, so the lattice has partly rebuilt itself, and the name says only how it began.", "A cell changed its shape by 26%, which a film's surroundings might not allow."]}, "run_times": ["relaxations with the learned potential PET-MAD, and not DFT, 4 runs (208 atoms): 33 to 149 s each on 4 vCPUs (Intel Xeon).", "PBEsol relaxation, in VASP, 7 runs (208 atoms): 541 to 8,754 s each on 32 vCPUs (AMD EPYC).", "r²SCAN single point with optical matrix elements, in VASP, 6 runs (208 atoms): 1,874 to 3,015 s each on 32 vCPUs (AMD EPYC, Intel Xeon).", "PBEsol single point with optical matrix elements, in VASP, 6 runs (208 atoms): 952 to 2,846 s each on 32 vCPUs (AMD EPYC, Intel Xeon).", "LDA single point with optical matrix elements, in VASP, 6 runs (208 atoms): 1,139 to 2,176 s each on 32 vCPUs (AMD EPYC, Intel Xeon)."]}